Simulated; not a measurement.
{"formula": "Fe2IrCu", "space_group": "Cmmm", "property": "Bader charges", "method": {"name": "r²SCAN, with Bader's analysis of the density", "program": "our DFT code", "known_error": "In our tests on over 100 crystals, our DFT code's and VASP's mean charges of an element differed by 0.01 e in the median, and by about 0.3 e at most, in perchlorates, where our DFT code's match a calculation with all the electrons."}, "notes": ["A Bader charge is not an oxidation state: in a salt it's usually smaller, and in an alloy it also counts how the atoms share the space.", "Our own script averages the atoms' charges, and gives any maximum of the density on a bond between two like atoms of a non-metal or metalloid to those atoms.", "Electrons between the atoms, as in an electride, count as an atom's unless the density has a maximum there.", "The values leave out spin–orbit coupling.", "The remaining notes are on the crystal's structure and ground state.", "r²SCAN puts the magnetic metals Cr, Fe and Co too low in energy beside many of their compounds, so one that has been made can seem unstable, most of all where that element is among its competing phases.", "r²SCAN can give a metal moments that are too large, or that the real one lacks, and can choose the wrong order."], "structure": {"cell": {"a": 5.297, "b": 6.979, "c": 2.762}, "sites": [["Fe", "4e", 0.25, 0.25, 0], ["Ir", "2c", 0.5, 0, 0.5], ["Cu", "2d", 0, 0, 0.5]], "relaxed_in": "r²SCAN", "starting_structure": "a calculated one from the Alexandria database"}, "values": {"mean_charges_e": {"Fe": 0.57, "Ir": -1.02, "Cu": -0.11}, "mean_basin_volumes_Å3": {"Fe": 10.5, "Ir": 18.1, "Cu": 11.9}}, "ground_state": {"method": "r²SCAN", "program": "our DFT code", "energy_above_hull_meV_per_atom": 89, "magnetic_order": "antiferromagnetic"}, "run_times": {"this_property": ["Our DFT code, r²SCAN single point with Bader charges (8 atoms, 2,028 k-points, spin-polarised): 76 s on 16 vCPUs (AMD EPYC)."]}}